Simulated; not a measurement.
{"formula": "Ti2AlC", "space_group": "P6_3/mmc", "property": "the elastic constants, and the bulk, shear and Young's moduli", "method": {"name": "small strains, starting from the crystal as relaxed in r²SCAN", "program": "our DFT code", "run_in": "r²SCAN", "as_run": ["Our DFT code strained the relaxed crystal, in r²SCAN."], "in_general": "The cell is strained slightly along each independent direction, its atoms are relaxed, and the elastic constants are read from the stresses, in the ground state's own method and magnetic order. The moduli are Hill's means for a dense polycrystal at 0 K. They say how a perfect crystal gives at first, and nothing of when it yields or breaks. Our DFT code, VASP or ABINIT gives the forces and stresses, and our own scripts fit the constants to them. Outside our DFT code they also relax the atoms, and they correct VASP's stress for its cutoff."}, "notes": ["Our DFT code strained the relaxed crystal, in r²SCAN."], "structure": {"cell": {"a": 3.055, "c": 13.717}, "sites": [["Ti", "4f", "1/3", "2/3", 0.5834], ["Al", "2c", "1/3", "2/3", 0.25], ["C", "2a", 0, 0, 0]], "relaxed_in": "r²SCAN", "starting_structure": "a calculated one from the Materials Project"}, "values": {"bulk_modulus_in_GPa": 147, "shear_modulus_in_GPa": 123, "Young's_modulus_in_GPa": 289}, "notes_on_the_results": {"notes": ["Elastic constants in GPa (atoms relaxed under strains of about 2%, x along a and y in the plane of a and b): C₁₁ = 325, C₁₂ = 65.7, C₁₃ = 62.1, C₃₃ = 293, C₄₄ = 118.", "A polycrystal, by Hill's mean: bulk modulus 147 GPa, shear modulus 123 GPa, Young's modulus 289 GPa, Poisson's ratio 0.17."]}, "run_times": {"this_calculation": ["Our DFT code, r²SCAN relaxation in a fixed cell for the elastic constants, 4 runs (8 atoms, 2,420 k-points): from 18 s (3 steps) to 90 s (5 steps) on 16 vCPUs (AMD EPYC), summing to 3.2 min."]}}